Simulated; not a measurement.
{"formula": "La2PdAuZn4", "space_group": "Amm2", "property": "optical response and colour of a metal", "method": {"name": "r²SCAN", "program": "dft", "known_error": "In our tests on 21 metals, its reflectance near 633 nm missed the measured one by 4 percentage points in the median, but by 19 to 28 in copper, TiN and AuAl₂, and in an earlier test by 38 in VN."}, "notes": ["The spectrum is that of independent particles, without local fields or spin–orbit coupling. The free electrons' damping isn't calculated, but taken as 0.1 eV. The transitions between bands are smeared by 0.1 eV, and their lifetimes, which would smooth peaks and dips, are left out.", "A reflectance is a flat surface's at normal incidence, and the colour is that of its mirror reflection in daylight. They and ε are means over polarisations. The film is free-standing and has that mean ε, and the sunlight is AM1.5G. The sphere is far smaller than the wavelength, and a value for a range is a mean over photon energy.", "r²SCAN misplaces the f levels of La, so the transitions from or to them are unreliable.", "The lowest plasmon is taken as the first energy at which ε₁ rises through zero with an ε₂ under 2, or under 5 if that zero is sharp. The strongest peak of energy loss can lie far higher. Over 8 eV ε₁ often grazes zero, so the plasmon can be many eV wide, and another zero could have counted. Its energy hasn't been tested against measurement."], "structure": {"cell": {"a": 7.049, "b": 4.561, "c": 10.046}, "sites": [["La", "2a", 0, 0, 0], ["La", "2b", 0.5, 0, 0.1669], ["Pd", "2a", 0, 0, 0.2859], ["Au", "2b", 0.5, 0, 0.8728], ["Zn", "4c", 0.1832, 0, 0.7115], ["Zn", "4c", 0.3095, 0, 0.45]], "relaxed_in": "r²SCAN", "starting_structure": "a calculated one from the Open Quantum Materials Database"}, "values": {"unscreened_plasma_energy_of_free_electrons_eV": 3.79, "least_unscreened_plasma_energy_over_polarisations_eV": 3.11, "polarisation_of_plasmon_and_onset": "along b", "lowest_plasmon_eV": 12.29, "interband_onset_eV": null, "reflectance_percent": {"450 nm": 52, "550 nm": 58, "633 nm": 55, "650 nm": 56}, "permittivity_at_633_nm": {"ε1": -1.3, "ε2": 20}, "interband_ε2": {"0.5 eV": 73, "0.75 eV": 49, "1 eV": 37, "1.25 eV": 25, "1.5 eV": 19, "2 eV": 20, "3 eV": 12, "5 eV": 6.3}, "plasmonic_quality_−ε1/ε2_at_633_nm": 0.06, "colour_CIELAB": {"L*": 80, "a*": -4, "b*": 4, "C*": 6}, "sunlight_absorbed_by_an_opaque_piece_percent": 39, "daylight_through_a_10_nm_film_percent": 22, "width_of_hyperbolic_range_eV": 0.0, "absorption_of_a_small_sphere_in_water_um2_per_um3": {"400 to 700 nm": 18, "700 to 1350 nm": 5.8}, "mean_interband_ε2_from_800_to_2500_nm": 38}, "ground_state": {"method": "r²SCAN", "program": "dft", "energy_above_hull_meV_per_atom": 25, "magnetic_order": "none"}, "notes_on_the_results": {"notes": ["The free electrons' plasma energy is 3.79 eV (3.8 along a, 4.3 along b and 3.1 along c). The plasmon is given for light polarised along b, where the crystal conducts best. That polarisation's ε₁ first rises through zero at 3.92 eV, but with an ε₂ of 5.5 that is too damped to count as a plasmon. The lowest zero that is sharp, or has little loss, is the plasmon at 12.29 eV.", "For light polarised along b, the ε₂ of the transitions between bands is already over 1 at 0.3 eV, the lowest energy that is looked at, so no onset is given. A clear window, in which it stays under 1 just above the plasmon, is looked for only where the plasmon lies under 5 eV.", "At 633 nm, by axis, ε is −1.6 + 14i along a, −4.1 + 17i along b and 1.9 + 29i along c. Depending on the polarisation, it reflects 51% along a, 56% along b and 59% along c, a contrast of 8 points.", "Between 0.5 and 5 eV, a small sphere of it in water absorbs with its most prominent peak at 4.64 eV, where its cross-section for each volume is 84 μm² per μm³ and ε is −2.6 + 4.8i for the polarisation that absorbs most. The sphere's plasmon needs ε₁ near −3.5 and a small ε₂.", "From 1.48 eV to 2.05 eV, ε₁ is negative for one polarisation and positive for another, and that is the widest of several such stretches. But to count as hyperbolic it has to be larger in size than ε₂ in both, and no such range is 0.05 eV wide. Within that stretch it comes nearest at 1.72 eV, where ε is −3.7 + 15i along a, −7.1 + 19i along b and 6.2 + 25i along c."]}, "run_times": {"this_property": ["r²SCAN single point with independent-particle optics (8 atoms, 360 k-points, 131 bands, k·p interpolation between the k-points): 2.6 min on 4 vCPUs (AMD EPYC)."]}}